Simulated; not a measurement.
{"formula": "Sr2BiGaTe5", "space_group": "Cmc2_1", "property": "spin–orbit splittings at the band edges", "method": {"name": "r²SCAN with spin–orbit coupling", "program": "dft", "known_error": "In our tests on 11 semiconductors with no atom heavier than tellurium, r²SCAN's split-off energies were typically 5% under the measured ones (in Carrier and Wei, arXiv:cond-mat/0403409), while its gaps are usually too narrow, and its spin splittings have had only one test against measurement (Sakano et al., arXiv:1205.3005)."}, "notes": ["The bands, and so the gap, were made self-consistent with spin–orbit coupling, with no atom moved.", "Coordinates of k are in the reciprocal axes of the conventional cell.", "The remaining notes are on the crystal's structure and ground state.", "The ground state's two gaps alone don't show whether spin–orbit coupling has inverted the bands.", "Without spin–orbit coupling, the gap in r²SCAN+rVV10 of a compound of Pb, Bi or Po can be far wider than the real one, as it is in PbTe and Bi₂Te₃.", "With spin–orbit coupling a gap in r²SCAN+rVV10 is usually too narrow, unless the bands are inverted, so it needn't be nearer the real one than the gap without."], "caution": "Some of these results are doubtful; see the notes after them.", "values": {"r²SCAN_gap_without_the_coupling_eV": 0.88, "r²SCAN_gap_with_the_coupling_eV": 0.75, "valence_top_at": "near k = (0.21, 1, 0)", "conduction_bottom_at": "near k = (0.01, 0, 0)", "valence_spin_splitting_meV": 77, "conduction_spin_splitting_meV": 15, "conduction_spin_splitting_coefficient_α_eV_Å": 0.75}, "structure": {"cell": {"a": 4.391, "b": 19.922, "c": 13.756}, "sites": [["Sr", "4a", 0, 0.1132, 0], ["Sr", "4a", 0, 0.1246, 0.3605], ["Bi", "4a", 0, 0.2079, 0.656], ["Ga", "4a", 0, 0.4403, 0.253], ["Te", "4a", 0, 0.0409, 0.6427], ["Te", "4a", 0, 0.2849, 1.0008], ["Te", "4a", 0, 0.3149, 0.3212], ["Te", "4a", 0, 0.3567, 0.6786], ["Te", "4a", 0, 0.4957, 0.9163]], "relaxed_in": "r²SCAN+rVV10", "starting_structure": "a calculated one from the Alexandria database"}, "ground_state": {"method": "r²SCAN+rVV10", "program": "dft", "energy_above_hull_meV_per_atom": 14, "magnetic_order": "none"}, "notes_on_the_results": {"notes": ["In so narrow a gap the coupling may have inverted the bands, which this calculation doesn't check.", "Without the coupling, neither edge is a threefold level that lies clear of the other bands, so no split-off energy is given.", "Spins at the valence edge: the band's two branches lie 77 meV apart, with their spins along [0 1 0]. The edge is a valley away from the k-points at which time reversal makes them meet, so it has no linear coefficient. Of such points the band comes nearest to the edge at Γ, 13 meV lower, near which its branches part by 2αk, with α of 0.65 eV Å along [1 0 0], 0.44 along [0 1 0], and next to nothing at right angles to both.", "Spins at the conduction edge: the band's two branches lie 15 meV apart. The edge lies 0.010 Å⁻¹ from Γ, where time reversal makes them meet, and 4.0 meV lower than the band there. Near Γ they part by 2αk, with a linear coefficient α of 0.75 eV Å along [1 0 0], 0.34 along [0 1 0], and next to nothing at right angles to both. The spins circle round the point at right angles to k, in Rashba's pattern. Their component along any one axis makes up at most 82% of their squared length, with each direction of k weighted by its splitting squared. Rashba's pattern makes up 88% of the spins' squared length, with the same weights."]}, "run_times": {"this_property": ["r²SCAN single point, 2 runs (18 atoms): 23 s (20 k-points) and 73 s (80 k-points) on 4 vCPUs (AMD EPYC).", "r²SCAN single point with band energies, 2 runs (18 atoms, 80 k-points): 29 s (bands at 23 k-points) and 41 s (bands at 66 k-points) on 16 vCPUs (AMD EPYC).", "r²SCAN+SOC single point with band energies (18 atoms, 24 k-points, with a search for the band edges over many further k-points): 2.8 min on 16 vCPUs (AMD EPYC).", "Together these used 70 vCPU-minutes."]}}